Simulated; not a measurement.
{"formula": "YbTe", "space_group": "Fm-3m", "property": "the optical frequencies, with the atoms that move in each", "method": {"name": "lattice dynamics at Γ, starting from the crystal as relaxed in MS2", "program": "VASP 6.6.1", "run_in": "MS2", "as_run": ["VASP calculated the vibrations at Γ from displacements in MS2, for the relaxed crystal."], "in_general": "The harmonic frequencies at the zone centre of the primitive cell are calculated in the ground state's own method and magnetic order, for a metal or an insulator. They leave out the longitudinal shift, anharmonicity and the rest of the zone, so they can't show that a crystal is stable. Against 15 or more crystals' measurements, r²SCAN's and HSE06's highest frequency was typically 2 or 3% off, more if soft. Our DFT code gives the force constants, or VASP the forces on displaced atoms, from which our own scripts take them. The scripts impose the crystal's symmetry and the acoustic sum rule, and find the modes."}, "notes": ["VASP calculated the vibrations at Γ from displacements in MS2, for the relaxed crystal."], "structure": {"cell": {"a": 6.18}, "sites": [["Yb", "4a", 0, 0, 0], ["Te", "4b", 0.5, 0.5, 0.5]], "relaxed_in": "MS2", "starting_structure": "a measured one from the Crystallography Open Database"}, "values": {"lowest_optical_vibration_at_Γ_in_cm⁻¹": 128, "highest_vibration_at_Γ_without_the_longitudinal_shift_in_cm⁻¹": 128}, "notes_on_the_results": {"notes": ["Optical vibrations at Γ in cm⁻¹: 128 (×3). Its kinetic energy is 58% Te and 42% Yb.", "Each element's frequency in cm⁻¹, if one of its atoms moved in every primitive cell, all in step, with the other atoms held, as a root mean square over sites and directions: Yb 83 and Te 97. The root mean square of all the frequencies at Γ, with the three acoustic ones as zero, is 90 cm⁻¹."]}, "run_times": {"this_calculation": ["VASP, MS2 forces in one displaced cell for Γ phonons, 4 runs (2 atoms, 15×15×15 k-mesh): 2.9 to 3.9 min each on 16 vCPUs (AMD EPYC), summing to 13 min."]}}